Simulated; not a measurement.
{"formula": "Sr2CrO3Br", "space_group": "P4/nmm", "property": "relaxed structure and formation energy", "method": {"name": "r²SCAN+U+rVV10 (U = 1 eV on Cr)", "program": "dft", "known_error": "On oxides and halides with a U in our tests, it missed measured formation enthalpies by 0.03 eV per atom and volumes by 2% on average. Its competing phases and elements may have used any of our builds. Put on one zero, their energies agreed within 0.13 meV per atom in nine of ten, but about one magnetic run in fifty ended in another state."}, "notes": ["A learned potential took the relaxation's first steps, and DFT finished it. No distortion of lower symmetry was looked for, except any that an order of spins or orbitals brings, so the crystal may be unstable against one.", "The hull is built from a list of measured and predicted phases of these elements, in the same method. Most of those were relaxed by a learned potential and then loosely by DFT, which in a few left the potential's cell as it was.", "The energies of the metals with a U, and of O₂, F₂ and Cl₂, each have a shift that is fitted to measured formation enthalpies.", "A label such as Sr1 counts that element's sites, in the structure's order.", "Our list of phases has no other structure of this formula, so none was compared.", "Its gap is called direct or indirect in the zone of the magnetic cell, which is twice as large as the crystal's primitive cell and folds its bands.", "In our tests on oxides, the gap in r²SCAN with a U missed measured ones by 0.5 eV on average, and was about as often too wide as too narrow.", "r²SCAN+U+rVV10 can choose the wrong magnetic order, or give one to a crystal that really has none."], "values": {"formation_energy_eV_per_atom": -2.759, "energy_above_hull_meV_per_atom": 0, "band_gap_eV": 2.44, "gap_is_direct": false, "least_direct_gap_eV": 2.5, "density_g_per_cm3": 5.13, "volume_Å3_per_atom": 16.42, "magnetic_order": "antiferromagnetic", "kind_of_order_is_decided_in_this_method": true, "net_moment_μB_per_formula_unit": 0.0, "dimensions_of_bonding": 2, "is_polar": false, "nearest_neighbours_Å": {"Cr–O": 1.88, "Sr–O": 2.42, "Sr–Br": 3.09}, "neighbours": {"Sr1": "9 O (1 at 2.42, 4 at 2.71 and 4 at 2.79 Å)", "Sr2": "4 O at 2.52 Å, 5 Br (4 at 3.09 and 1 at 3.92 Å), 4 Cr at 3.32 Å and 5 Sr (1 at 3.44 and 4 at 3.94 Å)", "Cr": "5 O (1 at 1.88 and 4 at 1.98 Å) and 1 Br at 3.17 Å [CrO₅Br octahedron, uneven bonds, angles 83 to 97°]", "O1": "1 Cr at 1.88 Å and 5 Sr (1 at 2.42 and 4 at 2.79 Å)", "O2": "2 Cr at 1.98 Å (166° apart) and 4 Sr (2 at 2.52 and 2 at 2.71 Å)", "Br": "5 Sr (4 at 3.09 and 1 at 3.92 Å) and 1 Cr at 3.17 Å"}, "shortest_distances_of_other_pairs_Å": {"Sr–Cr": 3.22, "Cr–Cr": 3.94}, "lowest_mixture_of_other_formulas": [{"formula": "Sr3Cr2O6", "space_group": "R-3c", "share_of_atoms": 0.655, "formation_energy_eV_per_atom": -2.82, "structure_is_from": "our own calculations"}, {"formula": "Sr4OBr6", "space_group": "P6_3mc", "share_of_atoms": 0.262, "formation_energy_eV_per_atom": -2.602, "structure_is_from": "the Materials Project"}, {"formula": "SrCr2O4", "space_group": "Pmmn", "share_of_atoms": 0.083, "formation_energy_eV_per_atom": -2.662, "structure_is_from": "the Materials Project"}], "energy_above_that_mixture_meV_per_atom": -10}, "structure": {"origin_choice": 2, "cell": {"a": 3.935, "c": 14.84}, "sites": [["Sr", "2c", 0.25, 0.25, 0.0901], ["Sr", "2c", 0.25, 0.25, 0.3222], ["Cr", "2c", 0.25, 0.25, 0.8001], ["O", "2c", 0.25, 0.25, 0.9267], ["O", "4f", 0.75, 0.25, 0.2157], ["Br", "2c", 0.25, 0.25, 0.5867]], "relaxed_in": "r²SCAN+U+rVV10 (U = 1 eV on Cr)", "before_relaxation": {"source": "a calculated one, made by putting other elements into a structure from the Materials Project or the Crystallography Open Database and relaxing it with the learned potential PET-OMat", "space_group": "P4/nmm", "origin_choice": 2, "cell": {"a": 3.989, "c": 15.638}, "sites": [["Sr", "2c", 0.25, 0.25, 0.0862], ["Sr", "2c", 0.25, 0.25, 0.3122], ["Cr", "2c", 0.25, 0.25, 0.8075], ["O", "2c", 0.25, 0.25, 0.9303], ["O", "4f", 0.75, 0.25, 0.2101], ["Br", "2c", 0.25, 0.25, 0.5982]]}}, "notes_on_the_results": {"notes": ["Through its 9 O, Sr1 shares faces with 5 Sr and 4 Cr, edges with 4 Sr, and corners with 8 Sr and 1 Cr. Through its 4 O and 5 Br, Sr2 shares faces with 5 Sr and 4 Cr, edges with 4 Sr, and corners with 8 Sr and 1 Cr. Through its 5 O and 1 Br, Cr shares faces with 8 Sr, and corners with 2 Sr and 4 Cr (Cr–O–Cr 166°).", "The strongest bonds, judged by their lengths, form layers, and the shortest contact between those is Br–Br at 3.79 Å.", "The formation energy is relative to fcc Sr (ferromagnetic in r²SCAN+rVV10, unlike the real metal; the moments lower that metal by about 8 meV per Sr atom), Cr's fitted energy, O₂'s fitted energy and solid Br₂.", "Occupations of the d shells' natural orbitals, out of 1 for each spin, with U = 1 eV on Cr: Cr, majority 0.98 × 3, 0.31, 0.29 and minority 0.24 × 2, 0.13 × 2, 0.12."]}, "run_times": {"relaxation_and_ground_state": ["r²SCAN+U+rVV10 single point, 8 runs: from 7 s (14 atoms, 32 k-points, light settings) to 26 s (28 atoms, 25 k-points, spin-polarised, light settings) on 4 vCPUs (Intel Xeon), summing to 2.0 min.", "r²SCAN+U+rVV10 single point (28 atoms, 16 k-points, spin-polarised, light settings): 6 s on 16 vCPUs (AMD EPYC).", "r²SCAN+U+rVV10 relaxation, 5 runs (spin-polarised): from 9 s (14 atoms, 32 k-points, 8 steps) to 45 s (28 atoms, 100 k-points, 2 steps) on 16 vCPUs, summing to 1.8 min.", "r²SCAN+U+rVV10 single point with band energies, 2 runs (28 atoms, 100 k-points, spin-polarised): 30 s (bands at 48 k-points) and 58 s (bands at 24 k-points) on 16 vCPUs.", "Together these used 61 vCPU-minutes."]}}